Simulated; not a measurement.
{"formula": "C19H16N2O", "space_group": "P-1", "property": "band gap", "method": {"name": "HSE06, without phonons or spin–orbit coupling, but for the values that name the coupling", "program": "dft", "known_error": ""}, "notes": ["HSE06's band edges were sought on its k-mesh, at points where the ground state's bands lie at or near their edges, and where its own levels pointed to a narrower gap. So a place that symmetry doesn't fix is usually taken from those bands, and is only rough.", "Coordinates of k are in the reciprocal axes of the conventional cell."], "values": {"band_gap_eV": 3.61, "gap_type": "indirect, but nearly direct", "valence_top_at": "zone-boundary point k = (0.5, 0, −0.5)", "conduction_bottom_at": "zone-boundary point k = (0.5, −0.5, 0.5)", "least_direct_gap_eV": 3.63, "least_direct_gap_at": "near k = (0.42, 0.24, −0.45)", "band_gap_with_spin_orbit_eV": 3.61}, "structure": {"cell": {"a": 7.893, "b": 8.667, "c": 10.871, "alpha": 107.45, "beta": 93.32, "gamma": 93.97}, "sites": [["C", "2i", 0.0346, 0.4219, 0.1157], ["C", "2i", 0.0485, 0.6309, 0.3723], ["C", "2i", 0.0475, 0.7059, 0.5053], ["C", "2i", 0.1109, 0.3921, 0.718], ["C", "2i", 0.114, 0.2474, 0.4308], ["C", "2i", 0.1158, 0.2515, 0.7681], ["C", "2i", 0.1866, 0.4862, 0.1793], ["C", "2i", 0.1985, 0.5818, 0.3145], ["C", "2i", 0.1861, 0.0976, 0.4532], ["C", "2i", 0.2038, 0.7359, 0.5798], ["C", "2i", 0.2074, 0.8913, 0.9733], ["C", "2i", 0.2475, 0.046, 0.0586], ["C", "2i", 0.2782, 0.6033, 0.8869], ["C", "2i", 0.2971, 0.7635, 0.987], ["C", "2i", 0.3527, 0.6153, 0.3915], ["C", "2i", 0.3543, 0.693, 0.5233], ["C", "2i", 0.3736, 0.0732, 0.159], ["C", "2i", 0.4248, 0.791, 0.0878], ["C", "2i", 0.461, 0.9453, 0.1747], ["H", "2i", 0.0199, 0.339, 0.0184], ["H", "2i", 0.088, 0.2249, 0.3267], ["H", "2i", 0.0944, -0.0086, 0.416], ["H", "2i", 0.1121, 0.8735, 0.8933], ["H", "2i", 0.1833, 0.1459, 0.0439], ["H", "2i", 0.2065, 0.7961, 0.6831], ["H", "2i", 0.2105, 0.3516, 0.4632], ["H", "2i", 0.2192, 0.1129, 0.5553], ["H", "2i", 0.226, 0.3985, 0.6682], ["H", "2i", 0.3024, 0.4559, 0.1322], ["H", "2i", 0.3009, 0.0707, 0.4026], ["H", "2i", 0.4052, 0.1959, 0.2232], ["H", "2i", 0.4683, 0.5775, 0.3466], ["H", "2i", 0.4741, 0.7188, 0.5828], ["H", "2i", 0.4395, 0.0338, 0.7476], ["H", "2i", 0.4956, 0.6914, 0.0963], ["O", "2i", 0.4014, 0.5272, 0.8514], ["N", "2i", 0.1112, 0.1406, 0.8062], ["N", "2i", 0.1173, 0.5408, 0.8272]], "relaxed_in": "r²SCAN+rVV10", "starting_structure": "a measured one from the Crystallography Open Database"}, "ground_state": {"method": "r²SCAN+rVV10", "program": "dft", "energy_above_hull_meV_per_atom": 200, "band_gap_eV": 2.87, "magnetic_order": "none"}, "notes_on_the_results": {"notes": ["Spin–orbit coupling doesn't change the gap in r²SCAN on this structure, and so is taken not to change HSE06's.", "The remaining notes are on the crystal's structure and ground state.", "Its volume ends 7% smaller than in the measured structure from which it began. The calculation leaves out thermal and zero-point expansion."]}, "run_times": {"this_property": ["HSE06 single point with band energies (76 atoms, 18 k-points, bands at 7 k-points): 61 s on 32 vCPUs (Intel Xeon).", "r²SCAN single point, 2 runs (76 atoms): 11 s (18 k-points) and 30 s (72 k-points) on 16 vCPUs (Intel Xeon).", "r²SCAN single point with band energies, 2 runs (76 atoms, 18 k-points): 31 s (bands at 31 k-points) and 62 s (bands at 96 k-points) on 16 vCPUs (Intel Xeon).", "r²SCAN+SOC single point with band energies (76 atoms, 18 k-points, with a search for the band edges over many further k-points): 35 s on 16 vCPUs (Intel Xeon).", "Together these used 78 vCPU-minutes.", "Of these, the runs added for a study of the band edges with spin–orbit coupling (methods run: r²SCAN, r²SCAN+SOC) used 45 vCPU-minutes.", "A calculation may also rest on runs that weren't added for it."]}}